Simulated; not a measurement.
{"formula": "NiRh6Pt5", "space_group": "Immm", "property": "Bader charges", "method": {"name": "r²SCAN, with Bader's analysis of the density", "program": "our DFT code", "known_error": "In our tests on over 100 crystals, our DFT code's and VASP's mean charges of an element differed by 0.01 e in the median, and by about 0.3 e at most, in perchlorates, where our DFT code's match a calculation with all the electrons."}, "notes": ["Sites are numbered by element in the order of the structure's list, and are given only where an element's atoms differ by 0.05 e or more.", "A Bader charge is not an oxidation state: in a salt it's usually smaller, and in an alloy it also counts how the atoms share the space.", "Our own script averages the atoms' charges, and gives any maximum of the density on a bond between two like atoms of a non-metal or metalloid to those atoms.", "Electrons between the atoms, as in an electride, count as an atom's unless the density has a maximum there.", "The values leave out spin–orbit coupling.", "The remaining notes are on the crystal's structure and ground state.", "r²SCAN can give a metal moments that are too large, or that the real one lacks, and can choose the wrong order."], "structure": {"cell": {"a": 3.839, "b": 7.723, "c": 11.508}, "sites": [["Ni", "2a", 0, 0, 0], ["Rh", "4h", 0, 0.2565, 0.5], ["Rh", "8l", 0, 0.2465, 0.1651], ["Pt", "2d", 0.5, 0, 0.5], ["Pt", "4i", 0, 0, 0.3347], ["Pt", "4j", 0.5, 0, 0.1625]], "relaxed_in": "r²SCAN", "starting_structure": "a calculated one from the Alexandria database"}, "values": {"mean_charges_e": {"Ni": 0.4, "Rh": 0.13, "Pt": -0.24}, "charges_of_unlike_sites_e": {"Pt1": -0.17, "Pt2": -0.21, "Pt3": -0.3}, "mean_basin_volumes_Å3": {"Ni": 10.2, "Rh": 13.7, "Pt": 15.7}}, "ground_state": {"method": "r²SCAN", "program": "our DFT code", "energy_above_hull_meV_per_atom": 29, "magnetic_order": "ferromagnetic"}, "run_times": {"this_property": ["Our DFT code, r²SCAN single point with Bader charges (12 atoms, 540 k-points, spin-polarised): 67 s on 16 vCPUs (Intel Xeon)."]}}